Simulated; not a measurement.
{"formula": "La2GdAuO6", "space_group": "P-1", "property": "Mössbauer parameters", "of": {"nucleus": "155Gd"}, "method": {"name": "r²SCAN", "program": "dft", "known_error": "In our tests its isomer shifts missed 17 measured ones by 0.02 mm/s on average, of a range of 0.7."}, "notes": ["The parameters are for atoms at rest. Velocities are for the γ ray of 86.5 keV. The coupling is eQVzz, for the ground level's tabulated quadrupole moment Q of +1270 mb (Stone, IAEA, INDC(NDS)-0833, 2021).", "The isomer shift is against a source in SmPd₃, from the density at the nucleus by a straight line that is fitted to the measured shifts of 17 sites. Thirteen of those sites are in closely related silicides, and none is in an oxide. In our tests on three metals, Vzz was 0.4 to 1.6 times the measured one.", "Spin–orbit coupling is left out, which can move the gradients at and beside Gd and Au. In our tests it moved some heavy elements' by next to nothing, and Bi's in Bi₂Se₃ by over half.", "The gradients are those of the magnetic state, whose order, uneven filling of the orbitals or slight distortion can give a site a gradient or an asymmetry that the structure's symmetry forbids.", "The remaining notes are on the crystal's structure and ground state.", "The gap in r²SCAN is typically 20 to 30% too narrow, by our tests.", "r²SCAN can choose the wrong magnetic order, or give one to a crystal that really has none."], "values": {"sites": {"Gd": {"isomer_shift_mm_per_s": 0.56, "quadrupole_coupling_mm_per_s": 12.51, "Vzz_1e21_V_per_m2": 28.4, "asymmetry": 0.2, "Vzz_axis": "at 71° to its shortest bond (to O)"}}}, "structure": {"cell": {"a": 3.769, "b": 5.694, "c": 7.332, "alpha": 89.88, "beta": 78.12, "gamma": 89.35}, "sites": [["La", "2i", 0.3967, 0.5285, 0.2657], ["Gd", "1a", 0, 0, 0], ["Au", "1b", 0, 0, 0.5], ["O", "2i", 0.1138, 0.1885, 0.7111], ["O", "2i", 0.1561, 0.7006, 0.6091], ["O", "2i", 0.4825, 0.249, 0.0238]], "relaxed_in": "r²SCAN", "starting_structure": "a calculated one from the Open Quantum Materials Database"}, "ground_state": {"method": "r²SCAN", "program": "dft", "energy_above_hull_meV_per_atom": 20, "magnetic_order": "antiferromagnetic"}, "notes_on_the_results": {"notes": ["No hyperfine field is given, since in our tests at Eu and Gd its contact part was 3 to 8 times the whole measured field."]}, "run_times": {"this_property": ["r²SCAN single point with electric field gradients (20 atoms, 128 k-points, spin-polarised): 67 s on 16 vCPUs (Intel Xeon)."]}}